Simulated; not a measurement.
{"formula": "YRhInGa4", "space_group": "P4/mmm", "property": "electric field gradients and quadrupole couplings", "method": {"name": "r²SCAN", "program": "dft", "known_error": "In our tests on 74 crystals, 83 quadrupole couplings of various elements lay typically 10% from the measured ones, and within 25% four times in five, though small ones can be far off."}, "notes": ["The gradients are for atoms at rest. Vzz is the tensor's principal value of largest size. A coupling is the size of eQVzz/h, for the isotope's tabulated quadrupole moment Q (Stone, IAEA, INDC(NDS)-0833, 2021).", "Spin–orbit coupling is left out, which can move the gradients at and beside In. In our tests it moved some heavy elements' by next to nothing, and Bi's in Bi₂Se₃ by over half."], "caution": "Some of these results are doubtful; see the notes after them.", "values": {"sites": {"Y": {"Vzz_1e21_V_per_m2": -2.61, "asymmetry": 0.0}, "Rh": {"Vzz_1e21_V_per_m2": -0.77, "asymmetry": 0.0}, "In": {"Vzz_1e21_V_per_m2": 6.3, "asymmetry": 0.0, "isotope": "115In", "quadrupole_coupling_size_MHz": 118, "highest_NQR_line_MHz": 19.6}, "Ga": {"Vzz_1e21_V_per_m2": 13.4, "asymmetry": 0.36, "Vzz_axis": "at right angles to c", "isotope": "69Ga", "quadrupole_coupling_size_MHz": 55.3, "highest_NQR_line_MHz": 28.3}}}, "structure": {"cell": {"a": 4.398, "c": 6.83}, "sites": [["Y", "1a", 0, 0, 0], ["Rh", "1b", 0, 0, 0.5], ["In", "1c", 0.5, 0.5, 0], ["Ga", "4i", 0, 0.5, 0.3089]], "relaxed_in": "r²SCAN", "starting_structure": "a calculated one from the Open Quantum Materials Database"}, "ground_state": {"method": "r²SCAN", "program": "dft", "energy_above_hull_meV_per_atom": 27, "magnetic_order": "none"}, "notes_on_the_results": {"notes": ["By Löwdin's projections, Ga's p orbital along the axis of Vzz holds 0.50 electrons, and the two across it 0.76 each on average. These counts move charge from anions to cations, so they compare only between sites with like neighbours, and to about 0.03 electron. In our tests such counts followed large changes of a gradient, but not always those of about 10%.", "At Y, Rh and In, a coarser mesh of k-points may change the gradient by up to a quarter, or by 0.04 × 10²¹ V/m² where it is small."]}, "run_times": {"this_property": ["r²SCAN single point with electric field gradients (7 atoms, 3,042 k-points): 14 s on 16 vCPUs (AMD EPYC).", "r²SCAN single point with electric field gradients (7 atoms, 1,400 k-points): 26 s on 4 vCPUs (AMD EPYC).", "r²SCAN single point (7 atoms, 640 k-points): 18 s on 4 vCPUs (AMD EPYC).", "Together these used 6.7 vCPU-minutes."]}}